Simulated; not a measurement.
{"series": "A free film of polar orthorhombic (Pca2₁) ZrO2 with (001) faces, 6 layers of cations thick, at its crystal's own lattice, with n × (F⁻ added on the polarisation's positive face and O replaced by F on its negative one) in the cell", "what_changes": "the number n", "about": "These values are gathered from the members' own records, and the series may have further members that aren't given here. A pair of members is compared in the methods that have both. The methods disagree on it if two put it in opposite orders, each by more than any stated margin, and it's otherwise too close to tell if one is within that margin. Signs are counted likewise. A percentage is null where the mean size is within the margin. Agreement between methods doesn't show that they're right.", "quantities": [{"quantity": "the film's energy over the compound's usual crystal, against free HF and H2O at 0 K, in meV per cation", "methods_and_checks": ["Single points, in VASP unless another code is named, on r²SCAN+rVV10 structures that the learned potential PET-MAD searched, at 0 K with static nuclei. One-shot HSE06 is HSE06's energy and levels on r²SCAN+rVV10's orbitals, without self-consistency. It hasn't been checked against measurements. A search with twice the effort, from another seed, found a lower form, by over 0.02 J/m², in 3 of 34 films with an ending or moved ions that keep their phase. The largest gain was 0.09 J/m², or 8% of their mean surface energy. The records give the forms so found, but a film with no such start may have missed as much."], "members": [{"member": "n = 1", "r²SCAN+rVV10": 366.3, "r²SCAN": 325.4, "PBEsol": 320.2, "LDA": 346.2, "one-shot HSE06": 324.8, "HSE06": 324.5}, {"member": "n = 2", "note": "It has left its phase, as it was cut, and its middle fits the monoclinic (P2₁/c) crystal.", "r²SCAN+rVV10": 21.6, "r²SCAN": -26.0, "PBEsol": -4.7, "LDA": 5.7, "one-shot HSE06": -22.0, "HSE06": -22.3}], "agreement": {"margin": 3.0, "all methods": {"on_each_member's_sign": {"agree": 1, "disagree": 1}, "on_each_pair's_order": {"agree": 1, "disagree": 0}}, "r²SCAN against r²SCAN+rVV10": {"on_each_member's_sign": {"agree": 1, "disagree": 1}, "on_each_pair's_order": {"agree": 1, "disagree": 0}, "mean_difference": -44.3, "mean_absolute_difference_as_percent_of_the_mean_size": 22.8, "mean_absolute_difference_in_changes_between_members_as_percent_of_their_mean_size": 1.9}, "PBEsol against r²SCAN+rVV10": {"on_each_member's_sign": {"agree": 1, "disagree": 1}, "on_each_pair's_order": {"agree": 1, "disagree": 0}, "mean_difference": -36.2, "mean_absolute_difference_as_percent_of_the_mean_size": 18.7, "mean_absolute_difference_in_changes_between_members_as_percent_of_their_mean_size": 5.7}, "LDA against r²SCAN+rVV10": {"on_each_member's_sign": {"agree": 2, "disagree": 0}, "on_each_pair's_order": {"agree": 1, "disagree": 0}, "mean_difference": -18.0, "mean_absolute_difference_as_percent_of_the_mean_size": 9.3, "mean_absolute_difference_in_changes_between_members_as_percent_of_their_mean_size": 1.2}, "one-shot HSE06 against r²SCAN+rVV10": {"on_each_member's_sign": {"agree": 1, "disagree": 1}, "on_each_pair's_order": {"agree": 1, "disagree": 0}, "mean_difference": -42.5, "mean_absolute_difference_as_percent_of_the_mean_size": 21.9, "mean_absolute_difference_in_changes_between_members_as_percent_of_their_mean_size": 0.6}, "HSE06 against r²SCAN+rVV10": {"on_each_member's_sign": {"agree": 1, "disagree": 1}, "on_each_pair's_order": {"agree": 1, "disagree": 0}, "mean_difference": -42.9, "mean_absolute_difference_as_percent_of_the_mean_size": 22.1, "mean_absolute_difference_in_changes_between_members_as_percent_of_their_mean_size": 0.6}}}, {"quantity": "the film's gap, in eV", "methods_and_checks": ["Single points, in VASP unless another code is named, on r²SCAN+rVV10 structures that the learned potential PET-MAD searched, at 0 K with static nuclei. One-shot HSE06 is HSE06's energy and levels on r²SCAN+rVV10's orbitals, without self-consistency. The crystals' ionisation energies in HSE06, one-shot or self-consistent, against 9 from photoemission on oxides and GaN: 7% off on average (our mark is 10%), and 3 are too large in size; the changes between them are 71% off (mark 50%), and 24 of 27 go the right way. This missed our marks. A search with twice the effort, from another seed, found a lower form, by over 0.02 J/m², in 3 of 34 films with an ending or moved ions that keep their phase. The largest gain was 0.09 J/m², or 8% of their mean surface energy. The records give the forms so found, but a film with no such start may have missed as much. One-shot gaps are wider than self-consistent ones by 10% in TiO2, 32% in CeO2, and within 5% of them in our other compounds that had both."], "members": [{"member": "n = 1", "r²SCAN+rVV10": 3.53, "one-shot HSE06": 4.77, "HSE06": 4.73}, {"member": "n = 2", "note": "It has left its phase, as it was cut, and its middle fits the monoclinic (P2₁/c) crystal.", "r²SCAN+rVV10": 4.15, "one-shot HSE06": 5.34, "HSE06": 5.24}], "agreement": {"margin": 0.05, "all methods": {"on_each_member's_sign": {"agree": 2, "disagree": 0}, "on_each_pair's_order": {"agree": 1, "disagree": 0}}, "one-shot HSE06 against r²SCAN+rVV10": {"on_each_member's_sign": {"agree": 2, "disagree": 0}, "on_each_pair's_order": {"agree": 1, "disagree": 0}, "mean_difference": 1.21, "mean_absolute_difference_as_percent_of_the_mean_size": 31.6, "mean_absolute_difference_in_changes_between_members_as_percent_of_their_mean_size": 8.1}, "HSE06 against r²SCAN+rVV10": {"on_each_member's_sign": {"agree": 2, "disagree": 0}, "on_each_pair's_order": {"agree": 1, "disagree": 0}, "mean_difference": 1.15, "mean_absolute_difference_as_percent_of_the_mean_size": 29.8, "mean_absolute_difference_in_changes_between_members_as_percent_of_their_mean_size": 17.7}}}, {"quantity": "the vacuum's level beside the polarisation's negative face, over that beside its positive one, in eV", "methods_and_checks": ["Single points, in VASP unless another code is named, on r²SCAN+rVV10 structures that the learned potential PET-MAD searched, at 0 K with static nuclei. One-shot HSE06 is HSE06's energy and levels on r²SCAN+rVV10's orbitals, without self-consistency. It hasn't been checked against measurements. A search with twice the effort, from another seed, found a lower form, by over 0.02 J/m², in 3 of 34 films with an ending or moved ions that keep their phase. The largest gain was 0.09 J/m², or 8% of their mean surface energy. The records give the forms so found, but a film with no such start may have missed as much."], "members": [{"member": "n = 1", "r²SCAN+rVV10": 1.08, "r²SCAN": 1.08, "PBEsol": 1.02, "LDA": 1.03}, {"member": "n = 2", "note": "It has left its phase, as it was cut, and its middle fits the monoclinic (P2₁/c) crystal.", "r²SCAN+rVV10": 0.0, "r²SCAN": 0.0, "PBEsol": 0.0, "LDA": 0.0}], "agreement": {"margin": 0.05, "all methods": {"on_each_member's_sign": {"agree": 1, "disagree": 0, "too_close_to_tell": 1}, "on_each_pair's_order": {"agree": 1, "disagree": 0}}, "r²SCAN against r²SCAN+rVV10": {"on_each_member's_sign": {"agree": 1, "disagree": 0, "too_close_to_tell": 1}, "on_each_pair's_order": {"agree": 1, "disagree": 0}, "mean_difference": 0.0, "mean_absolute_difference_as_percent_of_the_mean_size": 0.0, "mean_absolute_difference_in_changes_between_members_as_percent_of_their_mean_size": 0.0}, "PBEsol against r²SCAN+rVV10": {"on_each_member's_sign": {"agree": 1, "disagree": 0, "too_close_to_tell": 1}, "on_each_pair's_order": {"agree": 1, "disagree": 0}, "mean_difference": -0.03, "mean_absolute_difference_as_percent_of_the_mean_size": 5.6, "mean_absolute_difference_in_changes_between_members_as_percent_of_their_mean_size": 5.6}, "LDA against r²SCAN+rVV10": {"on_each_member's_sign": {"agree": 1, "disagree": 0, "too_close_to_tell": 1}, "on_each_pair's_order": {"agree": 1, "disagree": 0}, "mean_difference": -0.025, "mean_absolute_difference_as_percent_of_the_mean_size": 4.6, "mean_absolute_difference_in_changes_between_members_as_percent_of_their_mean_size": 4.6}}}]}